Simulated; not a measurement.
{"formula": "VFeB3", "space_group": "Cmcm", "property": "Bader charges", "method": {"name": "r²SCAN, with Bader's analysis of the density", "program": "our DFT code", "known_error": "In our tests on over 100 crystals, our DFT code's and VASP's mean charges of an element differed by 0.01 e in the median, and by about 0.3 e at most, in perchlorates, where our DFT code's match a calculation with all the electrons."}, "notes": ["Sites are numbered by element in the order of the structure's list, and are given only where an element's atoms differ by 0.05 e or more.", "A Bader charge is not an oxidation state: in a salt it's usually smaller, and in an alloy it also counts how the atoms share the space.", "Our own script averages the atoms' charges, and gives any maximum of the density on a bond between two like atoms of a non-metal or metalloid to those atoms.", "Electrons between the atoms, as in an electride, count as an atom's unless the density has a maximum there.", "The remaining notes are on the crystal's structure and ground state.", "r²SCAN can give a metal moments that are too large, or that the real one lacks, and can choose the wrong order."], "values": {"mean_charges_e": {"V": 1.32, "Fe": 0.47, "B": -0.6}, "charges_of_unlike_sites_e": {"B1": -0.65, "B2": -0.68, "B3": -0.45}, "mean_basin_volumes_Å3": {"V": 7.8, "Fe": 9.0, "B": 7.5}}, "structure": {"cell": {"a": 2.992, "b": 17.698, "c": 2.959}, "sites": [["V", "4c", 0, 0.0726, 0.25], ["Fe", "4c", 0, 0.7963, 0.25], ["B", "4c", 0, 0.3774, 0.25], ["B", "4c", 0, 0.4752, 0.25], ["B", "4c", 0, 0.6776, 0.25]], "relaxed_in": "r²SCAN", "starting_structure": "a calculated one from the Alexandria database"}, "ground_state": {"method": "r²SCAN", "program": "our DFT code", "energy_above_hull_meV_per_atom": 0, "magnetic_order": "antiferromagnetic"}, "run_times": {"this_property": ["Our DFT code, r²SCAN single point with Bader charges (10 atoms, 1,056 k-points, spin-polarised): 52 s on 16 vCPUs (AMD EPYC)."]}}